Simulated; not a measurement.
{"formula": "Y(OH)2F", "space_group": "P2_1/m", "property": "band gap", "method": {"name": "HSE06, without phonons or spin–orbit coupling, but for the values that name the coupling", "program": "dft"}, "structure": {"cell": {"a": 6.06, "b": 3.553, "c": 6.083, "beta": 118.7}, "sites": [["Y", "2e", 0.1734, 0.25, 0.3321], ["O", "2e", 0.1064, 0.25, 0.9115], ["O", "2e", 0.5798, 0.25, 0.6887], ["H", "2e", 0.2445, 0.25, 0.8757], ["H", "2e", 0.6082, 0.25, 0.8582], ["F", "2e", 0.8215, 0.25, 0.4024]], "relaxed_in": "r²SCAN", "starting_structure": "a calculated one, made by putting other elements into a structure from the Materials Project or the Crystallography Open Database and relaxing it with the learned potential PET-OMat"}, "values": {"band_gap_eV": 6.5, "gap_type": "direct", "valence_top_at": "Γ", "conduction_bottom_at": "Γ", "least_direct_gap_eV": 6.5, "band_gap_with_spin_orbit_eV": 6.5}, "ground_state": {"method": "r²SCAN", "program": "dft", "energy_above_hull_meV_per_atom": 0, "band_gap_eV": 5.3, "magnetic_order": "none"}, "notes_on_the_results": {"notes": ["Spin–orbit coupling doesn't change the gap in r²SCAN on this structure, and so is taken not to change HSE06's."], "on_the_method": {"known_error": "In our tests on 19 crystals other than halides to which it gave over 6 eV, HSE06 missed the measured gap, mostly an edge of absorption, by 0.65 eV on average, and was usually too narrow."}}, "run_times": {"this_property": ["HSE06 single point with band energies (12 atoms, 48 k-points, bands at 2 k-points): 9 s on 16 vCPUs (Intel Xeon).", "r²SCAN+SOC single point with band energies (12 atoms, 96 k-points, with a search for the band edges over many further k-points): 8 s on 16 vCPUs (AMD EPYC).", "Together these used 4.5 vCPU-minutes.", "Of these, the runs added for a study of the band edges with spin–orbit coupling (methods run: r²SCAN+SOC) used 2.1 vCPU-minutes.", "A calculation may also rest on runs that weren't added for it."]}}